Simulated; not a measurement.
{"formula": "SrMoF5", "space_group": "C2/c", "property": "lattice thermal conductivity", "of": {"temperature_K": 300}, "method": {"name": "the phonons' Boltzmann equation with three-phonon, four-phonon and isotope scattering but none by spins, and wave-like tunnelling between branches, on forces from r²SCAN+U", "program": "The DFT code, phono3py 4.13 and FourPhonon 1.3, with our own scripts for the force constants", "known_error": "In our tests near 300 K, some in PBEsol, crystals that were too anharmonic for this method or had imaginary modes came out at 0.3 to 4 times the measured value."}, "notes": ["The crystal is taken as perfectly ordered, and any mixing of its elements on one kind of site, as in a solid solution, would usually lower the conductivity, and greatly if their masses differ widely.", "The forces are those of the antiferromagnetic state that was calculated, at 0 K. Heat that the spins carry is left out, and so is their scattering of phonons. That scattering would lower the lattice's part, above all where the spins are disordered. In our test at 300 K, MnF₂, MnO and MnTe, and NiO and Fe₂O₃ with a U, came out at 0.7 to 1.4 times their measured conductivities, but Cr₂O₃ at 3.4 times.", "An element's sites are numbered in the order in which the structure lists them.", "Wavevectors q are in the reciprocal axes of the conventional cell.", "The remaining notes are on the crystal's structure and ground state.", "The gap in r²SCAN+U may be too narrow, but a U on Mo or W can also open a gap in a crystal that is really a metal.", "r²SCAN+U can choose the wrong magnetic order, or give one to a crystal that really has none."], "caution": "Some of these results are doubtful; see the notes after them.", "structure": {"cell": {"a": 9.641, "b": 6.959, "c": 8.064, "beta": 114.65}, "sites": [["Sr", "4e", 0, 0.4585, 0.25], ["Mo", "4a", 0, 0, 0], ["F", "4e", 0, 0.0852, 0.25], ["F", "8f", 0.0093, 0.2951, 0.9726], ["F", "8f", 0.231, 0.0209, 0.6187]], "relaxed_in": "r²SCAN+U (U = 2.7 eV on Mo)", "starting_structure": "a guess, made by putting other elements into a known structure and scaling its cell"}, "values": {"conductivity_W_per_m_K": null}, "ground_state": {"method": "r²SCAN+U", "program": "dft", "energy_above_hull_meV_per_atom": 25, "magnetic_order": "antiferromagnetic"}, "notes_on_the_results": {"notes": ["The conductivity isn't settled, since at 300 K the calculated widths of its phonons are on average 11.1% of their frequencies, and we trust this perturbation theory only up to 8%. Without four-phonon scattering, whose calculated rates are unsure once they are so high, the mean width would be 4.6%. The fitted force constants give no imaginary phonon.", "The solution itself came to 1.48 W/(m K), as a mean over directions. That and the figures below may be far off, and count as no values. In our tests, crystals that were too anharmonic mostly came out at 0.4 to 0.9 times their measured conductivities, but CuI at 4 times. The force constants were fitted to the forces in 100 randomly displaced supercells, with Born charges found by perturbation theory with PBEsol+U, on the crystal as relaxed in that, with a U of 4.38 eV on Mo.", "By direction, the solution came to 1.85 W/(m K) along a, 0.95 along b and 1.60 along c.", "The heat capacity is 2.05 MJ/(m³ K). In displacements as large as classical thermal motion's, the cubic forces are 20% of the harmonic ones. The strongest bonds set that figure, which says little of a loosely held atom. Over all the modes, most of which carry little heat, the phonons' widths are on average 11.1% of their frequencies, and would be 4.6% without four-phonon scattering. Four-phonon collisions make 36% of the scattering of those that carry the heat.", "Half of the heat is carried by phonons below 46 cm⁻¹, and nine tenths below 242, in a spectrum that reaches 610 and whose widest gap runs from 358 to 433. Half is carried by free paths of over 3.8 nm, in modes that hold 1.2% of the heat capacity. Half is carried by phonons that are faster than 2.7 km/s, and half by those that live longer than 1.2 ps. These medians follow whichever modes still carry the heat, so more scattering can raise them.", "By frequency, in steps of 50 cm⁻¹ from zero, the shares of the heat are 52, 19, 11, 5, 4, 3 and 4%, with 3% above 350. By branch, counted from the lowest at each wavevector, the first 6 carry 35, 17, 5, 2, 3 and 5%, and the other 36 together 34%.", "These are the 8 modes with the largest shares of the heat on this mesh of 630 wavevectors, each with its number of equivalent wavevectors, its frequency, speed and lifetime, and their joint share: branch 1 at q = (0, 1/9, 1/7), ×4, 22 cm⁻¹, 6.5 km/s, 7.2 ps, 4.8%; branch 2 at q = (0, 0, 1/7), ×2, 21 cm⁻¹, 7.1 km/s, 6.1 ps, 2.9%; branch 1 at q = (0, 2/9, 1/7), ×4, 25 cm⁻¹, 6.1 km/s, 6.2 ps, 2.9%; branch 1 at q = (0, 0, 1/7), ×2, 17 cm⁻¹, 2.8 km/s, 30 ps, 2.2%; branch 1 at q = (1/5, 1/9, −1/7), ×4, 24 cm⁻¹, 2.8 km/s, 17 ps, 2.2%; branch 2 at q = (0, 1/9, 0), ×2, 15 cm⁻¹, 2.8 km/s, 34 ps, 2.0%; branch 2 at q = (1/5, 0, −1/7), ×2, 34 cm⁻¹, 4.7 km/s, 8.5 ps, 1.9%; branch 1 at q = (1/5, 1/9, −2/7), ×4, 21 cm⁻¹, 5.7 km/s, 4.5 ps, 1.9%. The modes nearest Γ also stand for the longer waves that the mesh misses, so their shares, and those of the lowest frequencies, depend on the mesh. The four-phonon rates are sampled at random, so the lifetime and share of a mode that is scattered mostly that way can be far off.", "It would be 104% higher without four-phonon scattering, the same with one isotope of each element, and 1% lower by relaxation times, which treat every collision as resisting the flow. The rise without four-phonon scattering is more than those collisions' share suggests, partly since it rests on modes with little other scattering, which are sampled coarsely. Tunnelling between modes gives 29% of it, or 0.43 W/(m K), which is left out of the shares of the heat above. Our own correction for the longest sound waves, which phono3py's mesh samples poorly, gives 8% of the conductivity. In grains of 100 nm, whose walls scatter every phonon, it is 1.32 W/(m K), or 89% as much. That includes 0.43 W/(m K) of tunnelling, which was calculated again with the walls' scattering added to the modes' widths. Of the heat in those grains, tunnelling aside, half is carried below 61 cm⁻¹ and nine tenths below 259, and the lowest three branches carry 50%. With tunnelling, the conductivity within such a grain is 1.65 W/(m K) along a, 0.85 along b and 1.46 along c. Tunnelling isn't calculated again for the mean values without four-phonon scattering and with one isotope of each element, but is held at 0.43 W/(m K).", "By the fitted force constants, the lowest optical mode at Γ is 40 cm⁻¹, with 100% of its kinetic energy on F (56% on F3 and 44% on F2); and the lowest mode of the waves that double the cell, at the zone-boundary point q = (1, 0, 0), is 28 cm⁻¹, moving the atoms mostly along c, with 35% of its kinetic energy on Sr, 35% on Mo and 30% on F (14% on F2). Under 40 cm⁻¹ the fit can be off by tens of cm⁻¹, and can hide a weak instability. A mode can be low because its atoms are heavy, so these shares needn't show which atom is held most loosely.", "At 300 K its phonons are strongly damped. Heat then also shifts their frequencies, which is left out, and can change the value by a third or more.", "A separate calculation of its harmonic spectrum, by frozen waves, found no imaginary mode at its own wavevectors.", "The remaining notes are on the crystal's structure and ground state.", "In rougher runs, whose k-points may differ, another magnetic order lies only 2.3 meV per Mo above the one that is given, and has a gap in r²SCAN+U that is about 0.5 eV narrower."]}, "run_times": {"this_property": ["Drawing of randomly displaced supercells: 2 s on 4 vCPUs (AMD EPYC).", "r²SCAN+U single point, 96 runs (spin-polarised): from 8 s (56 atoms, 4 k-points) to 52 s (70 atoms, 9 k-points) on 16 vCPUs, summing to 27 min.", "r²SCAN+U single point, 8 runs (42 atoms, 4 k-points, spin-polarised): 18 to 20 s each on 4 vCPUs (AMD EPYC), summing to 2.5 min.", "PBEsol+U single point (14 atoms, 45 k-points, spin-polarised): 9 s on 4 vCPUs (AMD EPYC).", "PBEsol+U single point (14 atoms, 180 k-points, spin-polarised): 14 s on 16 vCPUs (AMD EPYC).", "PBEsol+U relaxation (14 atoms, 45 k-points, spin-polarised, 5 steps): 11 s on 16 vCPUs (AMD EPYC).", "PBEsol+U single point with band energies, 2 runs (14 atoms, 180 k-points, spin-polarised): 18 s (bands at 51 k-points) and 22 s (bands at 180 k-points) on 16 vCPUs (AMD EPYC).", "PBEsol+U DFPT permittivity and Born charges with their ground state (14 atoms, 45 k-points, further k-points of its own for the field's response, spin-polarised): 69 s on 16 vCPUs (Intel Xeon).", "phono3py and FourPhonon, phonon Boltzmann transport with three-phonon scattering and randomly sampled four-phonon processes, after a fit of force constants to given forces (14 atoms, 630 three-phonon q-points): 7.2 min on 16 vCPUs (AMD EPYC).", "Together these used 9.8 vCPU-hours."]}}